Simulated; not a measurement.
{"formula": "SrOsCl6", "space_group": "R-3m", "property": "magnetocrystalline anisotropy and orbital moments", "method": {"name": "r²SCAN with spin–orbit coupling", "program": "dft", "known_error": "Our tests hardly cover such a crystal, and so don't give its error."}, "notes": ["In the calculated order, spins are opposed in all of the Os–Os pairs at 5.97 Å and in none at 7.51 Å. The real crystal's pattern can be another.", "With 4d and 5d ions we have set three insulators against measurements, whose sizes are uncertain by a factor of two or three. For SrRu₂O₆ and NaOsO₃ r²SCAN gave the measured easy axis, but a smaller size, by up to about five times, or fifteen with canting left out. For (NH₄)₂ReF₆, with rubidium standing in for its ammonium, it gave about twice the size that a powder's susceptibility suggests, and the other sign.", "The finest k-mesh has 175 points, with a smearing of 0.05 eV.", "The anisotropy is for 0 K, and includes the dipolar energy.", "The remaining notes are on the crystal's structure and ground state.", "Without a U, the gap in r²SCAN+rVV10 of a compound with moments on an open d shell can be several times too narrow.", "With spin–orbit coupling a gap in r²SCAN+rVV10 is usually too narrow, so it needn't be nearer the real one than the gap without.", "The magnetic orders were compared without spin–orbit coupling, which is strong on Os, and can change which is lowest.", "r²SCAN+rVV10 can choose the wrong magnetic order, or give one to a crystal that really has none."], "caution": "Some of these results are doubtful; see the notes after them.", "structure": {"cell": {"a": 9.27, "c": 7.905}, "sites": [["Sr", "3a", 0, 0, 0], ["Os", "3b", 0, 0, 0.5], ["Cl", "18h", 0.116, 0.884, 0.6753]], "relaxed_in": "r²SCAN+rVV10", "starting_structure": "a calculated one, made by putting other elements into a structure from the Materials Project or the Crystallography Open Database and relaxing it with the learned potential PET-OMat"}, "values": {"anisotropy_constant_MJ_per_m3": -60.8, "anisotropy_energy_meV_per_magnetic_atom": -74, "easy_plane_at_right_angles_to": "c", "direction_is_clear_of_the_known_error": null}, "ground_state": {"method": "r²SCAN+rVV10", "program": "dft", "energy_above_hull_meV_per_atom": 75, "magnetic_order": "antiferromagnetic"}, "notes_on_the_results": {"notes": ["Its anisotropy is larger than any that has been measured without f electrons, so it is probably much too high.", "These values may be far off, even in sign, since it is an insulator whose Os has 3 of one spin's d orbitals, and 1 of the other's, over 80% full. In a 4d or 5d ion with four d electrons, spin–orbit coupling may really cancel the moment.", "The anisotropy is from self-consistent runs with spin–orbit coupling, since second variation fails for it. In r²SCAN, without the coupling, the spin moments within atomic spheres are Os ±1.15, Cl ±0.05 μB. Without spin–orbit coupling, and on a rough k-mesh, the gap is about 0.5 eV. With the coupling, the narrowest in the self-consistent runs is 0.31 eV.", "The spins come out lying in the plane at right angles to c. Along c they cost 74.36 meV per magnetic atom more, so K = −60.75 MJ/m³.", "No orbital moments are given, since they come from second variation, which fails for this crystal.", "The remaining notes are on the crystal's structure and ground state.", "The crystal's relaxation moved far from the starting structure.", "The crystal's strongest bonds, judged by their lengths, formed chains before its relaxation, and now form a three-dimensional network.", "By the formula's charges, its Os has four 5d electrons, and in an octahedron spin–orbit coupling usually leaves such an ion with no moment (J = 0). So the real crystal may well have no moments on Os, and no order of them. In our tests K₂OsBr₆ and Ba₂YIrO₆ kept their moments even with the coupling, though both are really non-magnetic (Warzanowski et al., doi:10.1103/PhysRevB.108.125120, 2023; and Hammerath et al., arXiv:1707.06027, 2017)."]}, "run_times": {"this_property": ["r²SCAN single point with force-theorem magnetic anisotropy, stopped by an error (16 atoms, 50 k-points, spin-polarised): 39 s on 16 vCPUs (Intel Xeon).", "r²SCAN single point (16 atoms, 50 k-points, spin-polarised): 22 s on 4 vCPUs (Intel Xeon).", "pymatgen, Ewald sums of magnetic dipoles: 1 s on 4 vCPUs (AMD EPYC).", "r²SCAN+SOC single point, 4 runs (16 atoms): from 48 s (50 k-points) to 4.0 min (175 k-points) on 16 vCPUs (Intel Xeon), summing to 8.4 min.", "Together these used 2.5 vCPU-hours."]}}